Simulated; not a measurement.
{"material": "amorphous SiO₂/largely crystalline HfO₂ with an oxide layer of 75% Cs and 25% Pb", "family": "dipole layers between amorphous silica and largely crystalline hafnia", "design": {"dopant": "Cs", "codopant": "Pb", "share": 25}, "added_cations_1e14_per_cm2": {"Cs": 5.44, "Pb": 1.81}, "method": "Learned potentials made this structure. NEP89 quenched the two films, and PET-MAD relaxed them, and then, with every mass set to 25 u, melted the middle of the stack at 5000 K, held it at 3200 K for 4.5 ps, cooled it to 1400 K in 9 ps and then to 100 K, and relaxed it. r²SCAN at 500 eV (PAW, Γ point, dipole correction) then relaxed it for up to 12 steps, towards 0.12 eV/Å. Atoms tagged 0 stayed where the potentials put them, and those tagged 2 moved as one body. The undoped stacks' and crystalline oxides' values were calculated beforehand in the DFT code, with the same PAW files. A threshold shift is the vacuum step of a blank, which is the same stack with a layer of HfO₂, less this stack's.", "check_against_measurements": "This method missed its check: for six elements, differences between mean shifts were 0.32 V off, where 0.25 was allowed and predicting no change gives 0.44. That supports a large change's direction, and not its size. The other quantities are unchecked. No measured shift was compared for Cs. No measured shift was compared for Pb.", "limits": "There is no silicon channel, gate metal or fixed charge, and the layer was put at the interface by hand. The potentials have no explicit long-range electrostatics. PET-MAD's energies favour large dipoles more than r²SCAN's do, so it probably exaggerates differences between layers. The slab's free faces can set its gap. The melt's height is fixed by an assumed volume for each oxide, which the added thickness mostly repeats.", "note": "This is one small glass. Its step scatters from glass to glass by 0.6 to 1.2 V, depending on the layer, so only the mean of many is a prediction. A state's shares are as the DFT code divides it among the atoms, and another division would give other shares.", "zero_of_the_shifts": "The blank only adds HfO₂ to HfO₂, which should shift nothing, yet its vacuum step lies 0.26 ± 0.05 V from that of the stack with no layer, for an unknown cause. So the zero of these shifts is unsure by about that much, and those from the blank were mostly more negative than the measured ones.", "threshold_shift_of_all_cells_V": {"mean": -2.036, "standard_error": 0.105, "cells": 127, "mean_from_the_stack_with_no_layer": -1.767}, "r2SCAN": {"vacuum_step_hafnia_less_silica_eV": 0.55, "slab_gap_eV": 3.512, "highest_filled_state_shares": {"O": 0.88, "Si": 0.0, "Hf": 0.05, "Cs": 0.01, "Pb": 0.07}, "lowest_empty_state_shares": {"O": 0.64, "Si": 0.24, "Hf": 0.0, "Cs": 0.1, "Pb": 0.02}, "threshold_shift_V": -2.24, "largest_force_left_eV_per_angstrom": 0.078, "dopants": {"Cs": {"effective_coordination_number": 5.42, "oxygen_bond_angstrom": 3.119, "share_of_its_oxygens_on_Si": 0.65, "share_of_its_oxygens_on_Hf": 0.38}, "Pb": {"effective_coordination_number": 3.77, "oxygen_bond_angstrom": 2.361, "share_of_its_oxygens_on_Si": 0.0, "share_of_its_oxygens_on_Hf": 1.0}}, "Si_O_Si_bridges": 46, "oxygens_on_one_Si": 4, "O_O_bonds": 0}, "structure_from_the_learned_potentials": {"cell_angstrom": [10.5, 10.5, 30.0], "elements": "O O O O O O O O O Si O O Si Si O Si Si Si O O O O O O O Si O O O O O Si O O O O O O O O O O Si Si Si O Si O O O Si O O O Si Si O O Si Si Si O Si O Si Si O O Si O Si Si O Hf O O O O O O O Hf Hf O O O Hf Hf O Hf O O O Hf Hf O Hf O O O Hf O O O O O O Hf O O O O Hf O O Hf O Hf Hf O O O O Hf O Hf O O O O O Hf O Hf Hf O Hf Hf O Hf O Hf O O Cs O Pb Cs Pb Cs Cs O Cs O Cs O O", "tags": "1001000100101011101011011101100011011110001100100000001011101111101100002221211212211121211222111111121212112122211111221221121112222212212221221111111111111", "positions_angstrom": [[2.124, 2.168, 10.142], [7.977, 2.748, 6.74], [0.426, 9.484, 7.323], [1.818, 9.11, 14.188], [2.584, 2.646, 5.613], [4.185, 0.449, 6.074], [9.515, 9.741, 5.136], [1.79, 5.825, 9.873], [2.039, 4.202, 7.639], [7.746, 1.691, 7.936], [3.522, 2.278, 12.273], [6.371, 1.012, 7.479], [3.21, 1.887, 8.896], [0.568, 9.525, 5.696], [7.969, 3.778, 13.001], [5.044, 4.322, 9.037], [2.505, 6.275, 11.299], [9.56, 9.828, 8.11], [6.693, 0.009, 9.92], [1.297, 8.131, 5.199], [6.9, 8.021, 9.428], [4.331, 2.966, 8.343], [8.597, 4.931, 5.499], [8.503, 8.37, 11.576], [7.646, 2.261, 9.487], [4.012, 3.852, 12.03], [0.085, 3.268, 6.111], [6.479, 6.843, 11.703], [4.735, 3.982, 10.582], [8.351, 9.051, 7.355], [9.152, 0.88, 7.94], [5.559, 10.349, 6.732], [5.242, 4.127, 13.032], [1.738, 7.553, 11.958], [2.138, 6.81, 7.374], [4.032, 0.84, 9.893], [9.802, 9.451, 9.646], [6.228, 2.378, 14.566], [2.675, 4.846, 12.166], [9.245, 4.48, 8.083], [2.243, 1.184, 7.765], [7.773, 6.522, 7.45], [7.614, 7.34, 10.693], [3.028, 1.17, 11.174], [9.147, 3.828, 6.574], [1.614, 5.299, 5.316], [6.567, 3.084, 13.139], [8.038, 7.598, 5.113], [1.598, 0.23, 5.363], [6.657, 4.666, 8.71], [1.607, 3.85, 6.121], [4.051, 5.562, 8.633], [10.165, 6.702, 6.479], [6.602, 9.758, 5.592], [7.295, 1.247, 10.737], [1.216, 6.734, 6.039], [0.125, 9.652, 12.209], [4.031, 6.647, 11.094], [5.81, 9.23, 9.486], [2.69, 1.112, 6.196], [5.032, 7.657, 11.882], [2.529, 10.317, 11.875], [9.405, 9.666, 11.195], [4.948, 8.928, 10.821], [1.615, 9.107, 12.645], [8.066, 5.465, 8.63], [6.431, 1.907, 11.915], [8.672, 0.618, 11.408], [8.619, 6.443, 6.077], [5.19, 9.317, 7.964], [2.451, 5.576, 8.387], [8.099, 9.102, 5.743], [5.551, 3.905, 23.07], [4.081, 7.405, 24.457], [2.786, 2.158, 24.832], [9.141, 0.667, 18.85], [5.228, 9.155, 24.882], [4.51, 6.898, 19.766], [9.334, 9.09, 20.473], [8.081, 3.906, 22.88], [1.622, 9.148, 21.299], [6.668, 5.655, 23.36], [1.417, 2.158, 23.357], [1.591, 2.212, 21.188], [7.386, 3.86, 19.022], [6.89, 2.38, 21.238], [1.418, 9.157, 23.355], [9.027, 4.074, 17.568], [10.479, 2.155, 24.884], [0.068, 1.873, 19.296], [1.676, 7.28, 19.107], [2.786, 9.16, 24.829], [2.785, 5.661, 24.831], [4.081, 0.405, 24.46], [5.755, 2.306, 19.547], [10.32, 2.606, 17.289], [8.416, 3.893, 20.862], [7.278, 7.242, 19.032], [2.033, 4.028, 18.978], [4.793, 7.971, 13.391], [2.857, 7.604, 20.654], [2.831, 7.407, 22.872], [6.554, 0.48, 19.412], [5.226, 5.654, 24.882], [9.597, 5.949, 20.675], [8.036, 5.658, 24.836], [6.882, 9.086, 21.263], [5.677, 3.627, 16.206], [0.301, 3.908, 23.07], [1.973, 5.586, 21.151], [0.302, 7.407, 23.069], [10.48, 9.157, 24.882], [9.332, 7.406, 24.462], [7.003, 5.563, 21.182], [7.745, 3.996, 16.117], [5.951, 5.675, 19.217], [3.893, 9.381, 20.185], [0.636, 5.607, 19.385], [4.08, 3.904, 24.46], [8.081, 0.407, 22.878], [3.767, 3.881, 15.701], [8.037, 2.159, 24.837], [8.083, 7.406, 22.878], [8.202, 0.25, 20.64], [9.942, 3.841, 19.499], [6.668, 2.157, 23.362], [1.615, 0.62, 19.009], [4.009, 1.831, 20.387], [10.138, 5.704, 17.603], [2.831, 0.407, 22.874], [5.553, 0.407, 23.07], [9.334, 0.405, 24.461], [0.302, 0.407, 23.066], [1.416, 5.658, 23.356], [2.979, 3.722, 20.738], [5.228, 2.156, 24.887], [6.669, 9.156, 23.36], [2.616, 0.332, 20.691], [5.555, 7.406, 23.069], [9.331, 3.906, 24.464], [8.037, 9.159, 24.835], [8.233, 7.511, 20.785], [2.828, 3.907, 22.876], [10.478, 5.657, 24.885], [2.977, 6.674, 15.527], [5.188, 2.312, 17.575], [2.638, 2.668, 17.123], [10.17, 3.683, 11.089], [5.573, 9.04, 18.781], [7.488, 6.474, 14.45], [4.398, 0.05, 14.585], [5.634, 5.361, 17.286], [9.177, 1.507, 14.692], [4.791, 4.158, 20.005], [10.436, 8.971, 17.578], [9.36, 1.985, 21.003], [8.492, 6.11, 10.057]]}, "structure_after_r2SCAN": {"cell_angstrom": [10.5, 10.5, 30.0], "elements": "O O O O O O O O O Si O O Si Si O Si Si Si O O O O O O O Si O O O O O Si O O O O O O O O O O Si Si Si O Si O O O Si O O O Si Si O O Si Si Si O Si O Si Si O O Si O Si Si O Hf O O O O O O O Hf Hf O O O Hf Hf O Hf O O O Hf Hf O Hf O O O Hf O O O O O O Hf O O O O Hf O O Hf O Hf Hf O O O O Hf O Hf O O O O O Hf O Hf Hf O Hf Hf O Hf O Hf O O Cs O Pb Cs Pb Cs Cs O Cs O Cs O O", "tags": "1001000100101011101011011101100011011110001100100000001011101111101100002221211212211121211222111111121212112122211111221221121112222212212221221111111111111", "positions_angstrom": [[2.132, 2.134, 10.147], [7.977, 2.748, 6.74], [0.426, 9.484, 7.323], [1.832, 9.055, 14.181], [2.584, 2.646, 5.613], [4.185, 0.449, 6.074], [9.515, 9.741, 5.136], [1.809, 5.797, 9.877], [2.039, 4.202, 7.639], [7.746, 1.691, 7.936], [3.539, 2.255, 12.264], [6.371, 1.012, 7.479], [3.216, 1.874, 8.906], [0.568, 9.525, 5.696], [8.001, 3.686, 12.858], [5.042, 4.318, 9.038], [2.543, 6.258, 11.301], [9.56, 9.828, 8.11], [6.757, -0.034, 9.851], [1.297, 8.131, 5.199], [6.885, 7.966, 9.418], [4.322, 2.962, 8.337], [8.597, 4.931, 5.499], [8.502, 8.366, 11.548], [7.648, 2.258, 9.475], [4.051, 3.821, 12.041], [0.085, 3.268, 6.111], [6.495, 6.812, 11.722], [4.732, 3.97, 10.573], [8.351, 9.051, 7.355], [9.152, 0.88, 7.94], [5.559, 10.349, 6.732], [5.312, 4.057, 13.006], [1.75, 7.535, 11.922], [2.138, 6.81, 7.374], [4.052, 0.823, 9.883], [9.826, 9.431, 9.631], [6.331, 2.205, 14.454], [2.734, 4.839, 12.17], [9.245, 4.48, 8.083], [2.243, 1.184, 7.765], [7.773, 6.522, 7.45], [7.61, 7.315, 10.699], [3.051, 1.142, 11.176], [9.147, 3.828, 6.574], [1.614, 5.299, 5.316], [6.613, 2.979, 13.067], [8.038, 7.598, 5.113], [1.598, 0.23, 5.363], [6.657, 4.666, 8.71], [1.607, 3.85, 6.121], [4.051, 5.562, 8.633], [10.165, 6.702, 6.479], [6.602, 9.758, 5.592], [7.315, 1.208, 10.7], [1.216, 6.734, 6.039], [0.149, 9.623, 12.19], [4.054, 6.662, 11.056], [5.826, 9.201, 9.484], [2.69, 1.112, 6.196], [5.054, 7.633, 11.894], [2.54, 10.289, 11.86], [9.428, 9.646, 11.183], [5.005, 8.929, 10.848], [1.637, 9.069, 12.641], [8.066, 5.465, 8.63], [6.392, 1.831, 11.837], [8.695, 0.598, 11.375], [8.619, 6.443, 6.077], [5.19, 9.317, 7.964], [2.451, 5.576, 8.387], [8.099, 9.102, 5.743], [5.809, 3.582, 22.898], [4.34, 7.082, 24.286], [3.044, 1.835, 24.661], [9.454, 0.334, 18.689], [5.486, 8.832, 24.711], [4.82, 6.614, 19.698], [9.604, 8.785, 20.348], [8.339, 3.583, 22.708], [1.879, 8.831, 21.116], [6.926, 5.332, 23.189], [1.675, 1.835, 23.186], [1.829, 1.889, 21.01], [7.617, 3.555, 18.864], [7.149, 2.066, 21.076], [1.676, 8.834, 23.183], [9.262, 3.807, 17.421], [10.737, 1.832, 24.712], [0.339, 1.584, 19.14], [1.979, 6.934, 18.909], [3.045, 8.836, 24.658], [3.043, 5.338, 24.66], [4.339, 0.082, 24.288], [5.993, 2.012, 19.404], [10.553, 2.343, 17.106], [8.665, 3.577, 20.703], [7.627, 6.86, 18.87], [2.268, 3.671, 18.816], [4.788, 7.916, 13.4], [3.114, 7.292, 20.498], [3.09, 7.084, 22.701], [6.854, 0.232, 19.21], [5.484, 5.331, 24.711], [9.888, 5.637, 20.54], [8.294, 5.335, 24.665], [7.109, 8.761, 21.018], [5.83, 3.412, 16.142], [0.559, 3.584, 22.899], [2.224, 5.264, 20.973], [0.56, 7.084, 22.898], [10.738, 8.834, 24.711], [9.59, 7.083, 24.291], [7.267, 5.244, 21.023], [7.94, 3.743, 15.999], [6.218, 5.383, 19.108], [4.133, 9.076, 19.999], [0.906, 5.285, 19.237], [4.338, 3.581, 24.289], [8.34, 0.083, 22.706], [3.945, 3.7, 15.59], [8.296, 1.835, 24.666], [8.341, 7.082, 22.707], [8.477, -0.049, 20.466], [10.178, 3.546, 19.328], [6.927, 1.834, 23.191], [1.909, 0.362, 18.809], [4.274, 1.519, 20.277], [10.409, 5.408, 17.441], [3.089, 0.084, 22.702], [5.811, 0.084, 22.899], [9.592, 0.082, 24.29], [0.561, 0.083, 22.895], [1.675, 5.335, 23.185], [3.235, 3.39, 20.585], [5.486, 1.832, 24.716], [6.927, 8.833, 23.188], [2.87, 0.017, 20.517], [5.813, 7.082, 22.898], [9.589, 3.583, 24.292], [8.295, 8.836, 24.664], [8.539, 7.183, 20.631], [3.087, 3.584, 22.704], [10.737, 5.334, 24.713], [3.282, 6.536, 15.844], [5.347, 2.047, 17.444], [2.768, 2.388, 16.923], [10.218, 3.65, 11.148], [5.936, 8.717, 18.766], [7.581, 6.302, 14.56], [4.438, -0.065, 14.625], [5.833, 5.152, 17.158], [9.242, 1.255, 14.685], [5.028, 3.861, 19.85], [10.708, 8.658, 17.404], [9.626, 1.677, 20.834], [8.504, 6.099, 10.055]]}, "run_times": ["melt and quench of 2 cells with the learned potential PET-MAD, 64 runs (157 atoms): 2,016 to 4,639 s each on 4 vCPUs (AMD EPYC, Intel Xeon).", "r²SCAN relaxation, 127 runs (157 atoms): 111 to 1,214 s each on 16 vCPUs (AMD EPYC, Intel Xeon).", "HSE06 single point, 4 runs (157 atoms): 427 to 659 s each on 16 vCPUs (AMD EPYC)."]}